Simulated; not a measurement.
{"formula": "NaEr(PO4)F", "space_group": "C2/m", "property": "Bader charges", "method": {"name": "r²SCAN, with Bader's analysis of the density", "program": "our DFT code", "known_error": "In our tests on ten compounds of lanthanides with 4f in the core, our DFT code's charge on the lanthanide was 0.03 to 0.08 e higher than VASP's, and no other element's differed by more."}, "notes": ["A Bader charge is not an oxidation state: in a salt it's usually smaller, and in an alloy it also counts how the atoms share the space.", "Our own script averages the atoms' charges, and gives any maximum of the density on a bond between two like atoms of a non-metal or metalloid to those atoms.", "The remaining notes are on the crystal's structure and ground state.", "Er is calculated as trivalent, with its 4f electrons held in the core, so their moment and levels are left out. Its PAW file is pslibrary's, regenerated with an added f projector that was set by agreement with VASP.", "The gap in r²SCAN is usually too narrow, but the 4f levels that are left out, above all Pr's and Tb's, can really lie inside a wide gap, and make the real one narrower still."], "values": {"mean_charges_e": {"Na": 0.9, "Er": 2.34, "P": 3.88, "O": -1.57, "F": -0.83}, "mean_basin_volumes_Å3": {"Na": 8.4, "Er": 11.9, "P": 2.7, "O": 14.4, "F": 13.1}}, "structure": {"cell": {"a": 8.849, "b": 6.876, "c": 6.423, "beta": 106.17}, "sites": [["Na", "4g", 0, 0.2058, 0], ["Er", "4i", 0.2165, 0, 0.6158], ["P", "4i", 0.3462, 0, 0.2236], ["O", "4i", 0.2418, 0, 0.9894], ["O", "4i", 0.4802, 0, 0.7715], ["O", "8j", 0.1949, 0.3232, 0.654], ["F", "4i", 0.0186, 0, 0.3118]], "relaxed_in": "r²SCAN", "starting_structure": "a measured one from the Crystallography Open Database"}, "ground_state": {"method": "r²SCAN", "program": "our DFT code", "energy_above_hull_meV_per_atom": 2, "magnetic_order_without_4f_moments": "none"}, "run_times": {"this_property": ["Our DFT code, r²SCAN single point with Bader charges (16 atoms, 243 k-points): 11 s on 16 vCPUs (AMD EPYC)."]}}